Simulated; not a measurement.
{"formula": "(PCl6)(P5N4Cl12)", "space_group": "P2_1/m", "property": "relaxed structure and formation energy", "method": {"name": "r²SCAN+rVV10", "program": "dft", "known_error": "On crystals of molecules or chains in our tests, it missed measured formation enthalpies by 0.07 eV per atom and volumes by 3% on average. Its competing phases and elements may have used any of our builds. Put on one zero, their energies agreed within 0.13 meV per atom in nine of ten, but about one magnetic run in fifty ended in another state."}, "notes": ["The hull is built from a list of measured and predicted phases of these elements, in the same method. Most of those were relaxed by a learned potential and then loosely by DFT, which in a few left the potential's cell as it was.", "The cohesive energy is relative to free atoms, and not to free molecules.", "A label such as P1 counts that element's sites, in the structure's order.", "The formation energy is relative to black P (measured enthalpies usually start from red P or else from white P, which lies higher), N₂ molecules and Cl₂ molecules.", "Our list of phases has no other structure of this formula, so none was compared.", "In a crystal of molecules, the gap in r²SCAN+rVV10 was typically 35 to 45% narrower than by G₀W₀ in our tests."], "values": {"formation_energy_eV_per_atom": -0.794, "energy_above_hull_meV_per_atom": 10, "cohesive_energy_eV_per_atom": 3.08, "band_gap_eV": 2.38, "gap_is_direct": false, "least_direct_gap_eV": 2.41, "density_g_per_cm3": 2.16, "volume_Å3_per_atom": 24.12, "magnetic_order": "none", "dimensions_of_bonding": 0, "is_polar": false, "nearest_neighbours_Å": {"P–N": 1.53, "P–Cl": 1.98}, "neighbours": {"P1": "6 Cl (4 at 2.16 and 2 at 2.17 Å)", "P2, P4 and P5": "1 N at 1.53 Å and 3 Cl at 1.98 to 2.00 Å", "P3": "4 N (2 at 1.60 and 2 at 1.61 Å)", "N1, N2 and N3": "2 P at 1.53 to 1.61 Å (132 to 143° apart)", "Cl1, Cl2, Cl3, Cl4, Cl5, Cl6, Cl7, Cl8, Cl9 and Cl10": "1 P at 1.98 to 2.17 Å"}, "lowest_mixture_of_other_formulas": [{"formula": "(PCl6)(P2NCl6)", "space_group": "P2_1/c", "share_of_atoms": 0.571, "formation_energy_eV_per_atom": -0.821, "structure_is_from": "the Materials Project"}, {"formula": "PNCl2", "space_group": "P4_1", "share_of_atoms": 0.429, "formation_energy_eV_per_atom": -0.78, "structure_is_from": "our own calculations"}], "energy_above_that_mixture_meV_per_atom": 10}, "structure": {"cell": {"a": 7.659, "b": 21.291, "c": 8.285, "beta": 90.8}, "sites": [["P", "2a", 0, 0, 0], ["P", "2e", 0.0795, 0.25, 0.5349], ["P", "2e", 0.4535, 0.25, 0.5761], ["P", "2e", 0.4959, 0.25, 0.9342], ["P", "4f", 0.4681, 0.6204, 0.5069], ["N", "2e", 0.2695, 0.25, 0.4786], ["N", "2e", 0.4116, 0.25, 0.7663], ["N", "4f", 0.4319, 0.6902, 0.4739], ["Cl", "2e", 0.3134, 0.25, 0.1012], ["Cl", "2e", 0.9237, 0.25, 0.3416], ["Cl", "4f", 0.0104, 0.1761, 0.6669], ["Cl", "4f", 0.0209, 0.5205, 0.2546], ["Cl", "4f", 0.0327, 0.0993, 0.0502], ["Cl", "4f", 0.2568, 0.58, 0.5931], ["Cl", "4f", 0.2791, 0.51, 0.9812], ["Cl", "4f", 0.3442, 0.1015, 0.331], ["Cl", "4f", 0.3531, 0.6762, 0.0117], ["Cl", "4f", 0.4655, 0.07, 0.6853]], "relaxed_in": "r²SCAN+rVV10", "before_relaxation": {"source": "a measured one from the Crystallography Open Database", "space_group": "P2_1/m", "cell": {"a": 7.72, "b": 21.235, "c": 8.248, "beta": 91.12}, "sites": [["P", "2a", 0, 0, 0], ["P", "2e", 0.0773, 0.25, 0.5361], ["P", "2e", 0.4474, 0.25, 0.5762], ["P", "2e", 0.4968, 0.25, 0.9334], ["P", "4f", 0.4744, 0.6207, 0.5064], ["N", "2e", 0.2651, 0.25, 0.4795], ["N", "2e", 0.4091, 0.25, 0.7675], ["N", "4f", 0.4396, 0.6906, 0.4748], ["Cl", "2e", 0.3228, 0.25, 0.1044], ["Cl", "2e", 0.9227, 0.25, 0.3438], ["Cl", "4f", 0.0087, 0.1768, 0.6669], ["Cl", "4f", 0.0161, 0.5194, 0.2543], ["Cl", "4f", 0.0274, 0.0986, 0.0488], ["Cl", "4f", 0.2665, 0.5808, 0.5929], ["Cl", "4f", 0.2744, 0.5086, 0.9865], ["Cl", "4f", 0.3403, 0.1008, 0.3339], ["Cl", "4f", 0.3542, 0.6768, 0.0155], ["Cl", "4f", 0.4642, 0.0708, 0.6858]]}}, "measured": ["Measured at 93 K: a = 7.720 Å, b = 21.235 Å, c = 8.248 Å and β = 91.12° (Belaj, Acta Crystallographica B, 1997; COD 2101951). The relaxed volume is 0.1% smaller. In the measured cell, the relaxed fractional coordinates put every atom within 0.08 Å of its measured place."], "notes_on_the_results": {"notes": ["DFT reaches this structure both by itself and after a learned potential has taken the relaxation's first steps. No distortion of lower symmetry was looked for, except any that an order of spins or orbitals brings, so the crystal may be unstable against one.", "Through its 6 Cl, P1 shares no corner. Through their 1 N and 3 Cl, P2, P4 and P5 each share a corner with 1 P (P–N–P 132 to 143°). Through its 4 N, P3 shares corners with 4 P (P–N–P 132 to 143°).", "The strongest bonds, judged by their lengths, form separate P₅N₄Cl₁₂ and PCl₆ groups, and the shortest contact between those is N–Cl at 3.15 Å. That joins two of one kind of part, and not parts of different kinds.", "The PNCl₂ in the mixture lies 26 meV per atom below a measured form, which is in space group Pnma (COD 1527202).", "No moments survive from a start with parallel spins.", "The band gap is indirect, from the zone-boundary point k = (0, 0, 0.5) to Γ. The least direct gap lies at Γ. Here k is in the reciprocal axes of the conventional cell."]}, "run_times": {"relaxation_and_ground_state": ["The learned potential PET-MAD, first guess at the structure, which DFT may not use (56 atoms): 35 s on 4 vCPUs (AMD EPYC).", "r²SCAN+rVV10 single point, 2 runs (56 atoms, 8 k-points, spin-polarised): 18 to 37 s each on 16 vCPUs (Intel Xeon).", "r²SCAN+rVV10 relaxation, 4 runs (56 atoms): from 19 s (9 k-points, 5 steps) to 65 s (8 k-points, 9 steps) on 16 vCPUs (Intel Xeon), summing to 2.7 min.", "r²SCAN+rVV10 single point with band energies, 2 runs (56 atoms, 8 k-points): 16 s (bands at 10 k-points) and 36 s (bands at 30 k-points) on 16 vCPUs (Intel Xeon).", "Together these used 74 vCPU-minutes."]}}